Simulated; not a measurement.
{"material": "amorphous Ta₀.₆Al₀.₄O₂.₁ on Si", "family": "amorphous insulators on silicon, germanium and other cubic channels", "design": {"channel": "Si", "host": "Ta", "guest": "Al", "share": 0.4, "nitrogen": 0}, "what": "one cell of amorphous Ta₀.₆Al₀.₄O₂.₁", "formula": "Al14Ta20O71", "method": "Quenched from the melt with the learned potential PET-MAD, which also gave the vibrations, and relaxed with its cell in r²SCAN (our DFT code). The gap with vibrations is from one snapshot, so its difference from the gap at rest is noisy. A gap is at Γ. It passes over one filled level for every 20 anions, and up to as many empty ones that are spread over fewer than ten atoms. The optical permittivity is from r²SCAN in VASP.", "check_against_measurements": {"summary": "This method failed its check, against internal photoemission from one group on 12 channels and photoemission from seven groups on silicon. Between channels, a change in the insulator's conduction edge over the channel's valence edge was 0.68 eV off (root mean square), where 0.5 was allowed and predicting no change gives 0.70. A change of insulator was 0.69 eV off for electrons, against 0.64, and 0.87 for holes, against 0.92. Without silica, both were about twice as far off as predicting no change. Against internal photoemission, the conduction edges of insulators other than silica lay 0.5 eV too low on silicon, on average, and 0.5 eV too high on germanium. Barriers for holes were 0.7 eV too high on average, and Al₂O₃'s and HfO₂'s on silicon 0.9 to 2.3 eV too high. Nine of the alloy channels weren't compared, SiGe among them. The channel's gap, which the barrier for electrons subtracts, is unchecked, as are the density, the permittivity and the bonds.", "properties": {}}, "caveats": ["By our own rule, a cell is partly crystallised if its cations' strongest Bragg peak is over half a perfect crystal's. Glassy ones have 0.15 to 0.4 of it, and some lie between.", "The hybrid's gaps of these glasses can miss those of real films by about 2 eV either way. Silica's is 9.9 eV against a measured 8.9 (Afanas'ev and Stesmans, 2000)."], "quench_ps": 13.8, "partly_crystallised": false, "density_g_cm3": 5.717, "optical_permittivity_zz": 3.375, "gap_ev": {"r2scan": 4.352, "hse06": 5.328, "dielectric_dependent_pbe0": 6.541, "dielectric_dependent_pbe0_with_vibrations": 6.615}, "cations": {"Al": {"anions_around": 4.5, "median_bond_angstrom": 1.788}, "Ta": {"anions_around": 5.45, "median_bond_angstrom": 1.955}}, "largest_force_left_ev_angstrom": 0.028, "structure_from_learned_potential": {"lattice_angstrom": [[11.428, 0.0, 0.0], [0.0, 11.428, 0.0], [0.0, 0.0, 11.428]], "sites_fractional": [["Ta", 0.9601, 0.1107, 0.8628], ["O", 0.0658, 0.4514, 0.9799], ["Ta", 0.4713, 0.6489, 0.9685], ["Ta", 0.6324, 0.3619, 0.7413], ["Al", 0.2154, 0.6095, 0.3373], ["O", 0.0195, 0.7213, 0.886], ["O", 0.2696, 0.2063, 0.8796], ["Ta", 0.3119, 0.0546, 0.8719], ["O", 0.9475, 0.2468, 0.328], ["O", 0.9906, 0.0072, 0.7137], ["Ta", 0.6246, 0.9292, 0.2551], ["O", 0.9186, 0.6529, 0.5143], ["O", 0.2977, 0.0144, 0.0349], ["O", 0.3696, 0.1891, 0.2023], ["O", 0.4614, 0.4841, 0.0333], ["O", 0.0167, 0.9996, 0.2272], ["O", 0.2026, 0.2942, 0.3817], ["Al", 0.9423, 0.349, 0.9751], ["O", 0.8889, 0.4269, 0.8494], ["O", 0.8402, 0.1954, 0.9438], ["O", 0.8874, 0.4524, 0.3546], ["Ta", 0.6124, 0.4293, 0.0525], ["O", 0.3124, 0.3947, 0.5882], ["Al", 0.371, 0.0393, 0.1731], ["Al", 0.7294, 0.1644, 0.0518], ["O", 0.636, 0.6132, 0.0495], ["Ta", 0.7395, 0.7192, 0.6043], ["O", 0.2182, 0.9723, 0.7681], ["O", 0.0896, 0.393, 0.2307], ["O", 0.3858, 0.882, 0.4764], ["O", 0.7706, 0.3911, 0.6491], ["O", 0.4811, 0.9399, 0.1741], ["O", 0.2458, 0.3732, 0.0758], ["O", 0.9166, 0.7979, 0.1181], ["Al", 0.2279, 0.7408, 0.1343], ["O", 0.0522, 0.2407, 0.936], ["O", 0.7012, 0.2755, 0.3867], ["Ta", 0.8081, 0.3367, 0.258], ["Al", 0.8336, 0.5886, 0.4015], ["O", 0.7931, 0.1694, 0.1947], ["O", 0.3412, 0.7066, 0.0394], ["O", 0.8673, 0.5757, 0.015], ["Al", 0.1395, 0.0039, 0.1251], ["Al", 0.1175, 0.9317, 0.6585], ["O", 0.4178, 0.6105, 0.8231], ["Ta", 0.6123, 0.0869, 0.7153], ["O", 0.8649, 0.9676, 0.9162], ["O", 0.5035, 0.4453, 0.7012], ["Al", 0.5332, 0.881, 0.5153], ["O", 0.3239, 0.5032, 0.3494], ["O", 0.1328, 0.8477, 0.0764], ["O", 0.1048, 0.5316, 0.4282], ["O", 0.1696, 0.7317, 0.4467], ["Ta", 0.5742, 0.1951, 0.4454], ["Ta", 0.248, 0.8793, 0.3984], ["O", 0.2289, 0.6051, 0.6489], ["O", 0.0613, 0.0143, 0.9685], ["O", 0.6175, 0.2678, 0.0549], ["O", 0.1554, 0.612, 0.1799], ["O", 0.0016, 0.5394, 0.7073], ["Ta", 0.7813, 0.6862, 0.1124], ["O", 0.6831, 0.8249, 0.1248], ["O", 0.9143, 0.0518, 0.4692], ["O", 0.8046, 0.6526, 0.2655], ["Ta", 0.9049, 0.0795, 0.3091], ["Al", 0.8729, 0.0027, 0.6066], ["O", 0.5619, 0.0302, 0.5586], ["O", 0.1407, 0.1601, 0.1462], ["O", 0.6655, 0.0278, 0.031], ["O", 0.447, 0.2853, 0.4176], ["O", 0.7069, 0.6133, 0.4853], ["Ta", 0.2277, 0.2717, 0.2133], ["O", 0.5911, 0.2368, 0.6126], ["Al", 0.3234, 0.3802, 0.4378], ["Al", 0.1854, 0.3314, 0.933], ["O", 0.7855, 0.6399, 0.7461], ["Al", 0.1292, 0.4793, 0.1145], ["O", 0.7735, 0.0937, 0.6797], ["Ta", 0.9791, 0.8518, 0.9814], ["O", 0.4559, 0.0531, 0.7987], ["O", 0.2496, 0.9819, 0.2591], ["O", 0.6783, 0.4367, 0.2076], ["Ta", 0.685, 0.8901, 0.9437], ["O", 0.5487, 0.795, 0.9356], ["O", 0.8174, 0.8604, 0.589], ["Ta", 0.3311, 0.4952, 0.7138], ["O", 0.8677, 0.3623, 0.1065], ["O", 0.2433, 0.424, 0.8244], ["O", 0.6191, 0.2173, 0.8228], ["O", 0.0706, 0.7857, 0.6497], ["O", 0.8035, 0.7663, 0.9351], ["O", 0.5897, 0.7804, 0.6167], ["O", 0.5741, 0.076, 0.3306], ["Al", 0.0456, 0.3842, 0.3837], ["O", 0.1597, 0.9581, 0.5125], ["O", 0.9663, 0.2316, 0.737], ["Ta", 0.9046, 0.5994, 0.8542], ["O", 0.6594, 0.4375, 0.8885], ["O", 0.5988, 0.8375, 0.383], ["O", 0.7832, 0.9693, 0.2861], ["Ta", 0.0809, 0.6452, 0.5696], ["O", 0.6561, 0.9433, 0.7936], ["O", 0.0034, 0.3592, 0.5352], ["Ta", 0.9334, 0.3782, 0.6758], ["O", 0.2821, 0.7548, 0.2769]]}, "structure_after_r2scan": {"lattice_angstrom": [[11.511, 0.21, 0.053], [0.21, 11.582, -0.138], [0.053, -0.138, 11.189]], "sites_fractional": [["Ta", 0.9536, 0.1196, 0.8732], ["O", 0.0786, 0.4564, 0.9788], ["Ta", 0.4869, 0.6483, 0.9693], ["Ta", 0.6296, 0.3596, 0.7447], ["Al", 0.219, 0.612, 0.3361], ["O", 0.0285, 0.7201, 0.8796], ["O", 0.2281, 0.1897, 0.8654], ["Ta", 0.2978, 0.0468, 0.8641], ["O", 0.9502, 0.2468, 0.3251], ["O", 0.983, 0.0099, 0.7188], ["Ta", 0.6302, 0.935, 0.2465], ["O", 0.9154, 0.6558, 0.5132], ["O", 0.2961, 0.0111, 0.0306], ["O", 0.3673, 0.1753, 0.2022], ["O", 0.4769, 0.4939, 0.0436], ["O", 0.0208, 0.9942, 0.2305], ["O", 0.2045, 0.3003, 0.3808], ["Al", 0.9387, 0.3949, 0.9893], ["O", 0.8939, 0.439, 0.8451], ["O", 0.8144, 0.1745, 0.933], ["O", 0.887, 0.4482, 0.3571], ["Ta", 0.6251, 0.4274, 0.0687], ["O", 0.3191, 0.4013, 0.5856], ["Al", 0.3704, 0.0273, 0.171], ["Al", 0.7186, 0.16, 0.056], ["O", 0.6565, 0.6059, 0.0546], ["Ta", 0.7394, 0.7288, 0.5985], ["O", 0.2132, 0.9503, 0.7681], ["O", 0.0878, 0.394, 0.2233], ["O", 0.3852, 0.8826, 0.4763], ["O", 0.7691, 0.3837, 0.6496], ["O", 0.4829, 0.9292, 0.1731], ["O", 0.25, 0.3576, 0.07], ["O", 0.9282, 0.7926, 0.1192], ["Al", 0.2379, 0.7396, 0.1304], ["O", 0.0239, 0.2555, 0.9539], ["O", 0.7076, 0.2649, 0.3922], ["Ta", 0.8031, 0.3334, 0.2654], ["Al", 0.8341, 0.5866, 0.4019], ["O", 0.8027, 0.1746, 0.1883], ["O", 0.3636, 0.7194, 0.0456], ["O", 0.8914, 0.5718, 0.0125], ["Al", 0.1404, 0.0011, 0.1243], ["Al", 0.1067, 0.9273, 0.6597], ["O", 0.4146, 0.6104, 0.8293], ["Ta", 0.6, 0.0917, 0.7154], ["O", 0.8651, 0.9575, 0.9236], ["O", 0.5032, 0.4479, 0.7076], ["Al", 0.5318, 0.8891, 0.5112], ["O", 0.3248, 0.5023, 0.3425], ["O", 0.1416, 0.846, 0.0719], ["O", 0.1043, 0.5353, 0.4224], ["O", 0.1758, 0.7288, 0.4515], ["Ta", 0.5723, 0.195, 0.4425], ["Ta", 0.2478, 0.8761, 0.3997], ["O", 0.2188, 0.6015, 0.6597], ["O", 0.0565, 0.0166, 0.9748], ["O", 0.6108, 0.2686, 0.0671], ["O", 0.1698, 0.6115, 0.1721], ["O", 0.9975, 0.5436, 0.7008], ["Ta", 0.7954, 0.6822, 0.1093], ["O", 0.6966, 0.8216, 0.1227], ["O", 0.9151, 0.0557, 0.4725], ["O", 0.8192, 0.6469, 0.263], ["Ta", 0.9081, 0.081, 0.3099], ["Al", 0.8677, 0.0055, 0.6089], ["O", 0.5518, 0.0389, 0.551], ["O", 0.138, 0.1552, 0.1512], ["O", 0.6628, 0.0214, 0.0509], ["O", 0.4501, 0.2893, 0.4071], ["O", 0.7047, 0.6205, 0.4794], ["Ta", 0.2288, 0.2637, 0.2106], ["O", 0.5836, 0.24, 0.6122], ["Al", 0.3261, 0.3844, 0.4326], ["Al", 0.1718, 0.3254, 0.9286], ["O", 0.7813, 0.6458, 0.7383], ["Al", 0.1467, 0.4769, 0.114], ["O", 0.7583, 0.0938, 0.6736], ["Ta", 0.9869, 0.8492, 0.9822], ["O", 0.4401, 0.0565, 0.7891], ["O", 0.2504, 0.9749, 0.2576], ["O", 0.6668, 0.4338, 0.2359], ["Ta", 0.6962, 0.8899, 0.9462], ["O", 0.5738, 0.7818, 0.9282], ["O", 0.8176, 0.8657, 0.5877], ["Ta", 0.329, 0.495, 0.7206], ["O", 0.829, 0.376, 0.0964], ["O", 0.2495, 0.4111, 0.8261], ["O", 0.6001, 0.2191, 0.8263], ["O", 0.0595, 0.7862, 0.6474], ["O", 0.8158, 0.7567, 0.9305], ["O", 0.5903, 0.7956, 0.6169], ["O", 0.5741, 0.0828, 0.3175], ["Al", 0.0468, 0.3865, 0.3811], ["O", 0.1531, 0.9551, 0.5135], ["O", 0.9627, 0.2319, 0.7396], ["Ta", 0.9075, 0.6124, 0.8435], ["O", 0.6655, 0.428, 0.8944], ["O", 0.609, 0.8502, 0.3802], ["O", 0.7856, 0.9797, 0.2822], ["Ta", 0.0779, 0.6442, 0.5689], ["O", 0.6501, 0.9579, 0.8065], ["O", 0.0086, 0.3617, 0.5353], ["Ta", 0.93, 0.376, 0.6765], ["O", 0.2849, 0.7511, 0.2778]]}, "run_times": ["r²SCAN and HSE06 on the channel's crystal in our DFT code (8 atoms): 26 s on 16 vCPUs (Intel Xeon).", "melt, quench and vibrations of the glass with PET-MAD, 6 runs (105 atoms): 1,544 to 1,998 s each on 4 vCPUs (AMD EPYC, Intel Xeon).", "r²SCAN relaxation of the glass in our DFT code, 6 runs (105 atoms): 143 to 488 s each on 16 vCPUs (AMD EPYC).", "levels of the glass in our DFT code, once with HSE06 and twice with dielectric-dependent PBE0, 6 runs (105 atoms): 181 to 343 s each on 16 vCPUs (AMD EPYC).", "melt and quench of the insulator on the channel with PET-MAD, 10 runs (222 atoms): 1,376 to 5,538 s each on 16 vCPUs (AMD EPYC).", "r²SCAN relaxation of the stack in our DFT code, 10 runs (222 atoms): 93 to 482 s each on 16 vCPUs (AMD EPYC, Intel Xeon)."]}